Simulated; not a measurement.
{"formula": "La2CoPtC", "space_group": "P4/mmm", "property": "electric field gradients and quadrupole couplings", "method": {"name": "r²SCAN", "program": "dft", "known_error": "These runs use the DFT code's usual PAW data, as the ground state did."}, "notes": ["The gradients are for atoms at rest. Vzz is the tensor's principal value of largest size. A coupling is the size of eQVzz/h, for the isotope's tabulated quadrupole moment Q (Stone, IAEA, INDC(NDS)-0833, 2021).", "Spin–orbit coupling is left out, which can move the gradients at and beside Pt. In our tests it moved some heavy elements' by next to nothing, and Bi's in Bi₂Se₃ by over half.", "We haven't compared a gradient at Pt with measurement, so the known error doesn't cover it.", "The gradients are those of the magnetic state, whose order, uneven filling of the orbitals or slight distortion can give a site a gradient or an asymmetry that the structure's symmetry forbids. Where it makes a site's atoms differ, the largest is given. An NQR line leaves out the hyperfine field of that order, which would split it.", "The remaining notes are on the crystal's structure and ground state.", "r²SCAN puts the magnetic metals Cr, Fe and Co too low in energy beside many of their compounds, so one that has been made can seem unstable, most of all where that element is among its competing phases.", "r²SCAN can give a metal moments that are too large, or that the real one lacks, and can choose the wrong order."], "caution": "Some of these results are doubtful; see the notes after them.", "structure": {"cell": {"a": 5.31, "c": 3.626}, "sites": [["La", "2e", 0, 0.5, 0.5], ["Co", "1a", 0, 0, 0], ["Pt", "1c", 0.5, 0.5, 0], ["C", "1b", 0, 0, 0.5]], "relaxed_in": "r²SCAN", "starting_structure": "a calculated one from the Alexandria database"}, "values": {"sites": {"La": {"Vzz_1e21_V_per_m2": -28.6, "asymmetry": 0.33, "isotope": "139La", "quadrupole_coupling_size_MHz": 142, "highest_NQR_line_MHz": 30.2}, "Co": {"Vzz_1e21_V_per_m2": -8.72, "asymmetry": 0.07, "isotope": "59Co", "quadrupole_coupling_size_MHz": 88.6, "highest_NQR_line_MHz": 19.0}, "Pt": {"Vzz_1e21_V_per_m2": 2.36, "asymmetry": 0.31, "Vzz_axis": "along c"}, "C": {"Vzz_1e21_V_per_m2": -2.76, "asymmetry": 0.0}}}, "ground_state": {"method": "r²SCAN", "program": "dft", "energy_above_hull_meV_per_atom": 87, "magnetic_order": "antiferromagnetic"}, "notes_on_the_results": {"notes": ["At Pt, a coarser mesh of k-points changes the gradient by 10%.", "By Löwdin's projections in the DFT code, Pt's d orbitals hold 9.09 electrons, and dxy + dx²−y² − (dxz + dyz)/2 − dz² is +0.02, with z along the axis of Vzz. These counts move charge from anions to cations, so they compare only between sites with like neighbours, and to about 0.03 electron. A positive imbalance makes Vzz more positive, but uneven p orbitals, which aren't counted, often outweigh it.", "The gradient at Pt is what is left of large parts that cancel.", "At La, Co and C, a coarser mesh of k-points may change the gradient by up to a quarter, or by 0.04 × 10²¹ V/m² where it is small."]}, "run_times": {"this_property": ["r²SCAN single point with electric field gradients (10 atoms, 1,920 k-points, spin-polarised): 1.9 min on 16 vCPUs (Intel Xeon).", "r²SCAN single point with electric field gradients on a coarser k-mesh as a check (10 atoms, 864 k-points, spin-polarised): 54 s on 16 vCPUs (Intel Xeon).", "r²SCAN single point (10 atoms, 512 k-points, spin-polarised): 37 s on 16 vCPUs (AMD EPYC).", "Together these used 54 vCPU-minutes."]}}